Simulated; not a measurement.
{"property": "capture of carriers at a defect's level", "host": "zinc-blende GaSb", "formula": "GaSb", "space_group": "F-43m", "defect": "a vacancy of Ga", "symbol": "v_Ga", "level": "(-2/-3)", "series": ["Capture at the levels of v_Ga in zinc-blende GaSb", "Capture at the (-2/-3) level of v_Ga in zinc-blende GaSb, alone and with a neighbouring defect", "Capture at the (-2/-3) level of defects on a site of Ga in zinc-blende GaSb", "Capture at the (-2/-3) level of a vacancy on a cation's site, in several hosts"], "method": "Every value is calculated by DFT, and not measured, in our plane-wave PAW DFT code. Each is under its method's name: the screened hybrid HSE06; DD-r²SCAN, which is r²SCAN with a share of 1/ε∞ = 0.072 of unscreened exact exchange; the middle-range hybrid HISS; or plain r²SCAN, whose gap is too narrow. The cell has 216 sites, on r²SCAN's lattice, with one mean-value k-point and smooth cutoffs centred on 300 eV (HSE06 and HISS) and 360 eV (DD-r²SCAN and r²SCAN). The defect's runs and the band edges take large frozen cores for Sb. Each charge's start came from a search of many sites, shapes and spins in r²SCAN and HSE06, on an earlier build. HSE06 relaxed those starts. To find two states that a downhill path joins, one charge's structure is then given the other charge and relaxed. Each method relaxed both states at those spins, and followed each along the line through the minima, with closed shells kept unpolarised. Lower electronic states were searched for at both minima's structures, and not at the other points. The points take a looser SCF tolerance than the default, which moved a test's energy by under 0.2 meV. Where the carrier leaves its orbital on the defect, the difference of the two curves is extended as a straight line. Levels have Kumagai and Oba's correction (Phys. Rev. B 89, 195205), and count from that method's own band edges. The ions beyond the cell are added, as a second vibration that a point charge displaces, to the relaxation energies, Huang–Rhys factors, light, barriers and cross-sections. Cross-sections follow Alkauskas, Yan and Van de Walle (Phys. Rev. B 90, 075202), on each method's anharmonic curves. All take HSE06's electron–phonon coupling with the bands within 26 meV of the edge, uncorrected for the cell's charge, and a point charge's Sommerfeld factor at HSE06's harmonic mean mass. That analysis is by our own code. There is no spin–orbit coupling, dispersion term, vibrational entropy or narrowing of the gap by vibrations.", "lab_check": {"result": "This kind missed most of the marks that were set before it was compared with measurements. Only its levels passed. The figures are HSE06's, mostly for Si, Ge and GaN, and no gate oxide or silicon nitride was checked.", "levels": "Passed in HSE06 and DD-r²SCAN, and missed in the other two. 55 of 57 were found, and missed by 0.13 eV on average (10% of the gap), and by up to 0.67. DD-r²SCAN's missed by 0.13, HISS's by 0.18 and r²SCAN's by 0.28. Differences within a host missed by 0.14 eV, which is 90% of their mean size, though those over 0.2 eV had the right sign in 93% of pairs. The only three in oxides (Ga₂O₃ and ZnO) were all about 0.4 eV too shallow (34 to 71% of their depth). HSE06's gaps of GaN and AlN are 8% too narrow, and the other hybrids' 5 to 16% too wide. Oxides' gaps may be further off.", "relaxation_energies": "Missed. 20 were too large by 0.17 eV on average (53% of the measured mean), as an offset and not a factor, and the other hybrids' were larger still. In GaN about 0.07 eV of that comes from how the measured ones are defined. Changes within a host were good to 28%, and those over 0.1 eV had the right sign in 96% of pairs. Ten phonon energies were 37% too low, largely as they leave out the ions beyond the cell.", "light": "Missed. All 16 energies were too low, by 0.45 eV on average (17%; DD-r²SCAN's missed by 12% and HISS's by 11%) and by up to 1.3 in ZnO, though changes over 0.2 eV within a host all had the right sign. Ten widths in GaN were within 11% on average, but their order was unreliable.", "cross_sections": "Missed badly. 30 of 44 got a value. The 16 that release under three times their relaxation energy were off by a median factor of 10, and by up to 10⁵. The other 14 were off by a median factor of about 6,000, and by up to 10¹⁰ or more, nearly all too low, as were all 7 at attractive centres.", "barriers": "Missed. The cross-sections' own had a value for only 11, which missed by 0.02 eV on average, or as much as their size. Of the 16 classical barriers on the curves, 8 were under 0.1 eV, and the rest were 0.12 to 2.3 eV. So a high barrier or a small cross-section here doesn't show that the real capture is slow."}, "known_error": "A random sample, of 69 levels of 25 defects, was repeated in HSE06 in a cell about twice as large, at one k-point. In gaps over 2 eV the levels moved by 0.3% of the gap on average, the relaxation energies by 1.5% of their mean and the barriers by 5% of theirs. In narrower gaps those were 1.3%, 7% and 27%, the last mostly in a few cases. Cross-sections typically moved under twofold, but at worst by over 10⁵ (in Ge). By the later, fuller set of those repeats, about one in nine distances between the minima, and one in seven Huang–Rhys factors, moved by 10% or more. Searching 26 crossings in all coordinates changed their barriers by about 20% of their mean, and lowered 5 by over 0.1 eV. In a small cell, VASP's HSE06 repeated 172 sums of the two relaxation energies to 0.3% of their mean in the wider gaps, and to 0.5% in the narrower. In one more it ended in another electronic state, and was 55% higher. A barrier that rests on an extended curve is rough. Searching 61 defects again, with three times the random moves, found a lower state at 7 of their 183 stable charges (4%).", "definitions": "Q is the mass-weighted distance along the straight line from the higher charge's minimum (x = 0) to the lower's (x = 1). A charge's relaxation energy is its energy at the other's structure above its own minimum. Its phonon energy is from the cell's curvature along Q about that minimum, and its Huang–Rhys factor counts the phonons in its relaxation. A barrier on the curves is the least classical energy at which the two states meet, with the carrier at its band's edge. Tunnelling or a crossing off the line can make a real activation energy far lower, and a repulsive centre's field adds to it. Marcus's is (released − λ)²/4λ, for the mean relaxation energy λ, where the two are within twofold. A capture is inverted if it releases more than the final charge's relaxation energy. Light's energies are vertical ones, between the level and that band's edge. They're given where they lie in the gap and both charges keep the carrier on the defect, and don't show that it glows. A width is at half height, for a Gaussian. It takes one vibration along the line for all those in the cell, and so is narrower than they would give wherever soft and stiff ones both take part. A cross-section is for direct capture by many phonons alone, into one final structure, and is the coefficient over √(3kT/m), with the density-of-states mass. It leaves out capture through excited or hydrogen-like states, other vibrations, Auger capture and light, so a real one can be far larger. The carrier is taken to be in its band, though many oxides trap holes by themselves. A host's atom between the sites, with an empty site beside it, has sometimes just swung aside by about 1 Å, with its bonds whole. A small v is a vacancy.", "notes_with_values_in_HSE06_unless_they_name_another_method": ["Some of these results are doubtful; see the notes after them."], "band_gap_eV": {"HSE06": 0.76, "DD-r²SCAN": 0.71, "HISS": 1.08, "r²SCAN": 0.42}, "level_above_valence_band_eV": {"HSE06": 0.45, "DD-r²SCAN": 0.46, "HISS": 0.57, "r²SCAN": 0.36}, "distance_between_the_minima_u½Å": {"HSE06": 2.49, "DD-r²SCAN": 2.27, "HISS": 3.41, "r²SCAN": 1.78}, "longest_move_of_an_atom_Å": {"HSE06": 0.09, "DD-r²SCAN": 0.09, "HISS": 0.19, "r²SCAN": 0.06}, "part_of_each_relaxation_energy_from_ions_beyond_the_cell_eV": 0.01, "states": [{"charge": -2, "net_spin_μB": 1, "structure_in_HSE06": "A 4-fold site of Ga is empty.", "relaxation_energy_eV": {"HSE06": 0.06, "DD-r²SCAN": 0.05, "HISS": 0.11, "r²SCAN": 0.03}, "phonon_energy_meV": {"HSE06": 9, "DD-r²SCAN": 9, "HISS": 9, "r²SCAN": 9}, "Huang_Rhys_factor": {"HSE06": 6.3, "DD-r²SCAN": 5.4, "HISS": 11.0, "r²SCAN": 3.4}}, {"charge": -3, "net_spin_μB": 0, "structure_in_HSE06": "A 4-fold site of Ga is empty.", "relaxation_energy_eV": {"HSE06": 0.08, "DD-r²SCAN": 0.07, "HISS": 0.16, "r²SCAN": 0.05}, "phonon_energy_meV": {"HSE06": 10, "DD-r²SCAN": 10, "HISS": 11, "r²SCAN": 10}, "Huang_Rhys_factor": {"HSE06": 7.8, "DD-r²SCAN": 6.6, "HISS": 15.0, "r²SCAN": 4.1}}], "electron_capture": {"reaction": "v_Ga(-2) + e⁻ → v_Ga(-3)", "centre": "repulsive", "energy_released_eV": {"HSE06": 0.32, "DD-r²SCAN": 0.25, "HISS": 0.51, "r²SCAN": 0.07}, "barrier_on_the_curves_eV": {"HSE06": 0.11, "DD-r²SCAN": 0.06, "HISS": 0.12, "r²SCAN": 0.0}, "Marcus's_barrier_eV": {"HSE06": 0.21, "DD-r²SCAN": 0.14, "HISS": 0.26, "r²SCAN": 0.0}, "emitted_light_eV": {"HSE06": 0.23, "DD-r²SCAN": 0.18, "HISS": 0.35}, "its_width_at_0_K_eV": {"HSE06": 0.08, "DD-r²SCAN": 0.07, "HISS": 0.11}, "absorbed_light_that_frees_the_carrier_eV": {"HSE06": 0.38, "DD-r²SCAN": 0.3, "HISS": 0.62, "r²SCAN": 0.1}, "doubts_on_the_cross_section": "In HSE06 the capture releases over three times its relaxation energy, where one vibration gives far too little, and other routes usually take over.", "direct_multiphonon_cross_section_at_300_K_cm²": {"HSE06": 4.8e-19, "DD-r²SCAN": 1.6e-18, "HISS": 2.2e-19, "r²SCAN": 1.2e-18}, "its_range_among_the_hybrids_in_decades": 0.9, "in_HSE06": {"coupling_eV_per_u½Å": 0.0021, "coupling_taken_at": "v_Ga(-2)", "Sommerfeld_factor_at_300_K": 0.15, "coefficient_at_300_K_cm³_per_s": 3e-11, "cross_section_cm²": {"150 K": 1.7e-20, "450 K": 1.6e-18}, "its_activation_energy_near_300_K_eV": 0.1}}, "hole_capture": {"reaction": "v_Ga(-3) + h⁺ → v_Ga(-2)", "centre": "attractive", "energy_released_eV": {"HSE06": 0.45, "DD-r²SCAN": 0.46, "HISS": 0.57, "r²SCAN": 0.36}, "barrier_rests_on_an_extended_curve_in": "HSE06, DD-r²SCAN, HISS and r²SCAN", "barrier_on_the_curves_eV": {"HSE06": 0.87, "DD-r²SCAN": 1.13, "HISS": 0.83, "r²SCAN": 1.13}, "Marcus's_barrier_eV": {"HSE06": 0.5, "DD-r²SCAN": 0.65, "HISS": 0.35, "r²SCAN": 0.61}, "emitted_light_eV": {"HSE06": 0.39, "DD-r²SCAN": 0.41, "HISS": 0.46, "r²SCAN": 0.32}, "its_width_at_0_K_eV": {"HSE06": 0.05, "DD-r²SCAN": 0.05, "HISS": 0.07, "r²SCAN": 0.04}, "absorbed_light_that_frees_the_carrier_eV": {"HSE06": 0.53, "DD-r²SCAN": 0.53, "HISS": 0.73, "r²SCAN": 0.4}, "doubts_on_the_cross_section": "In HSE06 the capture releases over three times its relaxation energy, where one vibration gives far too little, and other routes usually take over. An attractive centre often captures much faster through its hydrogen-like states.", "direct_multiphonon_cross_section_at_300_K_cm²": {"HSE06": 6.5e-22, "DD-r²SCAN": 1.1e-23, "HISS": 2.2e-22, "r²SCAN": 6.3e-22}, "its_range_among_the_hybrids_in_decades": 1.8, "in_HSE06": {"coupling_eV_per_u½Å": 0.022, "coupling_taken_at": "v_Ga(-2)", "Sommerfeld_factor_at_300_K": 9.2, "coefficient_at_300_K_cm³_per_s": 1.1e-14, "cross_section_cm²": {"150 K": "under 1e-24", "450 K": 7.4e-20}, "its_activation_energy_near_300_K_eV": 0.3}}, "agreement_between_methods": {"the_level_lies": {"in the gap's upper half": "HSE06, DD-r²SCAN, HISS and r²SCAN"}, "the_lower_barrier_on_the_curves_is": {"the electron's": "HSE06, DD-r²SCAN, HISS and r²SCAN"}, "the_electron's_capture_is": {"inverted": "HSE06, DD-r²SCAN, HISS and r²SCAN"}, "the_hole's_capture_is": {"inverted": "HSE06, DD-r²SCAN, HISS and r²SCAN"}, "range_of_λ_among_the_hybrids_as_percent_of_its_mean": 83}, "atoms_in_HSE06": {"orbital_that_takes_the_carrier": "By Löwdin's projections at x = 0.5 and one k-point, which can make like atoms differ, it has 22% on Sb4 (mostly p), and 24% on the half of the atoms that is furthest from the defect.", "bonds_and_near_distances_that_change_most_Å_from_-2_to_-3": ["Sb1–Sb4 3.812 → 3.738", "Sb2–Sb3 3.821 → 3.790", "Ga1–Sb2 2.669 → 2.638", "Ga2–Sb3 2.668 → 2.638", "Ga3–Sb4 2.664 → 2.639", "Ga4–Sb4 2.663 → 2.638", "Sb3–Sb4 3.814 → 3.790", "Sb5–Ga3 2.663 → 2.683", "Sb6–Ga4 2.663 → 2.683"], "shortest_distances_between_a_vacancy's_neighbours_Å": ["Sb–Sb 3.76 → 3.74 (4.34 in the perfect crystal)", "Sb–Sb 3.76 → 3.74 (4.34 in the perfect crystal)", "Sb–Sb 3.81 → 3.74 (4.34 in the perfect crystal)", "Sb–Sb 3.81 → 3.79 (4.34 in the perfect crystal)", "Sb–Sb 3.81 → 3.79 (4.34 in the perfect crystal)", "Sb–Sb 3.82 → 3.79 (4.34 in the perfect crystal)"], "columns": "atom | place at x = 0, in Å from the defect's middle | move to x = 1, in Å | moments at x = 0 and 1, in μB | Bader charges likewise", "nearest_atoms": ["Sb1 | -1.31 1.33 -1.31 | -0.01 -0.02 -0.01 | 0.02 0.00 | -0.29 -0.27", "Sb2 | 1.38 -1.30 -1.33 | -0.04 -0.03 -0.02 | 0.06 0.00 | -0.29 -0.28", "Sb3 | -1.33 -1.30 1.37 | -0.02 -0.03 -0.04 | 0.05 0.00 | -0.29 -0.28", "Sb4 | 1.39 1.38 1.39 | -0.06 -0.02 -0.06 | 0.27 0.00 | -0.27 -0.28", "Ga1 | 0.08 -2.96 -2.97 | 0.01 -0.03 -0.02 | 0.02 0.00 | 0.41 0.40", "Ga2 | -2.97 -2.96 0.08 | -0.02 -0.03 0.01 | 0.02 0.00 | 0.41 0.40", "Ga3 | 0.01 2.99 3.00 | 0.09 0.00 -0.01 | 0.02 0.00 | 0.41 0.40", "Ga4 | 3.00 2.99 0.01 | -0.01 0.00 0.09 | 0.02 0.00 | 0.41 0.40", "Sb5 | -1.55 1.52 4.58 | 0.03 0.01 -0.02 | 0.00 0.00 | -0.46 -0.47", "Sb6 | 4.58 1.52 -1.55 | -0.03 0.01 0.03 | 0.00 0.00 | -0.46 -0.47"]}, "curves_in_HSE06": {"columns": "x | Q in u½Å | the cell's energy in eV above its own minimum, of v_Ga(-2) | of v_Ga(-3). Brackets mark a point that the curve leaves out, as one charge's electrons are changing their state there or before it, and a dash one that wasn't obtained.", "points": ["-6.34 | -15.79 | 2.576 | (3.623)", "-4.65 | -11.58 | 1.394 | (2.307)", "-3.11 | -7.74 | 0.613 | 1.263", "-1.59 | -3.97 | 0.154 | 0.510", "0.00 | 0.00 | 0.000 | 0.076", "0.25 | 0.62 | 0.003 | 0.043", "0.50 | 1.25 | 0.013 | 0.019", "0.75 | 1.87 | 0.030 | 0.005", "1.00 | 2.49 | 0.053 | 0.000", "2.36 | 5.89 | (0.205) | 0.138", "3.85 | 9.58 | – | 0.594", "5.39 | 13.43 | – | 1.392", "7.04 | 17.56 | – | 2.586"]}, "host_crystal": {"primitive_cell_Å": ["3.0663 -3.0663 0.0000", "-3.0662 0.0000 -3.0659", "3.0663 3.0663 0.0000"], "supercell_matrix": [[3, 6, 3], [3, 0, 3], [3, 0, -3]], "nearest_image_Å": 18.4, "means_over_directions_in_HSE06": {"optical_permittivity": 13.98, "static_permittivity": 15.2, "mean_longitudinal_optical_phonon_meV": 29}, "masses_of_one_band_and_valley_in_HSE06": {"electron": {"density_of_states": 0.035, "harmonic_mean": 0.035}, "hole": {"density_of_states": 0.45, "harmonic_mean": 0.082}}}, "notes_on_the_results": {"notes_with_values_in_HSE06_unless_they_name_another_method": ["In DD-r²SCAN part of the carrier's orbital lies far from the defect's middle, so its values may depend on the cell's size.", "In r²SCAN the carrier's orbital reaches across much of the cell, so its values may depend on the cell's size.", "In this host bonds that should be equal can come out slightly unequal. "]}, "run_times": ["HSE06 relaxation and search for lower electronic states in our DFT code, 3 runs (215 atoms): 29 to 48 s each on one H100.", "HSE06 in our DFT code: both charges' relaxations, the points of both curves, and the searches for lower electronic states (215 atoms): 287 s on one H100.", "HSE06 relaxation of the perfect supercell, and band edges in the primitive cell, in our DFT code (216 atoms): 15 s on one H100.", "HSE06 electron–phonon couplings with the band edges in our DFT code (215 atoms): 199 s on one H100.", "DD-r²SCAN in our DFT code: both charges' relaxations, the points of both curves, and the searches for lower electronic states (215 atoms): 368 s on one H100.", "DD-r²SCAN relaxation of the perfect supercell, and band edges in the primitive cell, in our DFT code (216 atoms): 17 s on one H100.", "HISS in our DFT code: both charges' relaxations, the points of both curves, and the searches for lower electronic states (215 atoms): 339 s on one H100.", "HISS relaxation of the perfect supercell, and band edges in the primitive cell, in our DFT code (216 atoms): 46 s on one H100.", "r²SCAN in our DFT code: both charges' relaxations, the points of both curves, and the searches for lower electronic states (215 atoms): 2,378 s on 32 vCPUs (AMD EPYC 9755).", "r²SCAN relaxation of the perfect supercell, and band edges in the primitive cell, in our DFT code (216 atoms): 69 s on 32 vCPUs (AMD EPYC 9755)."]}